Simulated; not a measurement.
{"formula": "W3MoSe4S4", "space_group": "P3m1", "property": "electric field gradients and quadrupole couplings", "method": {"name": "r²SCAN+rVV10", "program": "dft", "known_error": "In our tests on 74 crystals, 83 quadrupole couplings of various elements lay typically 10% from the measured ones, and within 25% four times in five, though small ones can be far off."}, "notes": ["The gradients are for atoms at rest. Vzz is the tensor's principal value of largest size. A coupling is the size of eQVzz/h, for the isotope's tabulated quadrupole moment Q (Stone, IAEA, INDC(NDS)-0833, 2021). A site's number counts its element's sites in the structure's order.", "Spin–orbit coupling is left out, which can move the gradients at and beside W. In our tests it moved some heavy elements' by next to nothing, and Bi's in Bi₂Se₃ by over half.", "We haven't compared a gradient at W1, W2 and W3 with measurement, so the known error doesn't cover it.", "The remaining notes are on the crystal's structure and ground state.", "With spin–orbit coupling a gap in r²SCAN+rVV10 is usually too narrow, so it needn't be nearer the real one than the gap without."], "caution": "The crystal's structure or ground state is in some doubt; see the notes after the results.", "structure": {"cell": {"a": 3.232, "c": 25.643}, "sites": [["W", "1a", 0, 0, 0], ["W", "1a", 0, 0, 0.4918], ["W", "1b", "1/3", "2/3", 0.2501], ["Mo", "1b", "1/3", "2/3", 0.7416], ["Se", "1a", 0, 0, 0.6759], ["Se", "1a", 0, 0, 0.8072], ["Se", "1b", "1/3", "2/3", 0.0659], ["Se", "1b", "1/3", "2/3", 0.9341], ["S", "1a", 0, 0, 0.1899], ["S", "1a", 0, 0, 0.3102], ["S", "1b", "1/3", "2/3", 0.4316], ["S", "1b", "1/3", "2/3", 0.5519]], "relaxed_in": "r²SCAN+rVV10", "starting_structure": "a calculated one from the Alexandria database"}, "values": {"sites": {"W1": {"Vzz_1e21_V_per_m2": -14.9, "asymmetry": 0.0}, "W2": {"Vzz_1e21_V_per_m2": -18.9, "asymmetry": 0.0}, "W3": {"Vzz_1e21_V_per_m2": -18.9, "asymmetry": 0.0}, "Mo": {"Vzz_1e21_V_per_m2": -5.92, "asymmetry": 0.0, "isotope": "95Mo", "quadrupole_coupling_size_MHz": 3.15, "highest_NQR_line_MHz": 0.944}, "Se1": {"Vzz_1e21_V_per_m2": -10.0, "asymmetry": 0.0}, "Se2": {"Vzz_1e21_V_per_m2": -9.89, "asymmetry": 0.0}, "Se3": {"Vzz_1e21_V_per_m2": -7.35, "asymmetry": 0.0}, "Se4": {"Vzz_1e21_V_per_m2": -7.19, "asymmetry": 0.0}, "S1": {"Vzz_1e21_V_per_m2": -5.24, "asymmetry": 0.0, "Vzz_axis": "along c", "isotope": "33S", "quadrupole_coupling_size_MHz": 8.8, "highest_NQR_line_MHz": 4.4}, "S2": {"Vzz_1e21_V_per_m2": -5.31, "asymmetry": 0.0, "Vzz_axis": "along c", "isotope": "33S", "quadrupole_coupling_size_MHz": 8.91, "highest_NQR_line_MHz": 4.46}, "S3": {"Vzz_1e21_V_per_m2": -5.31, "asymmetry": 0.0, "Vzz_axis": "along c", "isotope": "33S", "quadrupole_coupling_size_MHz": 8.91, "highest_NQR_line_MHz": 4.45}, "S4": {"Vzz_1e21_V_per_m2": -5.23, "asymmetry": 0.0, "Vzz_axis": "along c", "isotope": "33S", "quadrupole_coupling_size_MHz": 8.77, "highest_NQR_line_MHz": 4.39}}}, "ground_state": {"method": "r²SCAN+rVV10", "program": "dft", "energy_above_hull_meV_per_atom": 14, "magnetic_order": "none"}, "notes_on_the_results": {"notes": ["By Löwdin's projections, S1's p orbital along the axis of Vzz holds 1.56 electrons, and the two across it 1.40 each on average; S2's p orbital along the axis of Vzz holds 1.56 electrons, and the two across it 1.40 each on average; S3's p orbital along the axis of Vzz holds 1.56 electrons, and the two across it 1.40 each on average. These counts move charge from anions to cations, so they compare only between sites with like neighbours, and to about 0.03 electron. In our tests an imbalance of under 0.2 electron followed the gradient poorly.", "The remaining notes are on the crystal's structure and ground state.", "The crystal's relaxation moved far from the starting structure.", "At its size, the gap in r²SCAN+rVV10 is typically 20 to 40% too narrow, by our tests, and can be under half the real one."]}, "run_times": {"this_property": ["r²SCAN+rVV10 single point with electric field gradients (12 atoms, 225 k-points): 33 s on 4 vCPUs (AMD EPYC).", "r²SCAN+rVV10 single point (12 atoms, 225 k-points): 37 s on 4 vCPUs (AMD EPYC).", "Together these used 4.7 vCPU-minutes."]}}